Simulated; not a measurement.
{"formula": "Mg6Pt2Ag", "space_group": "P-3m1", "property": "relaxed structure and formation energy", "method": {"name": "r²SCAN", "program": "our DFT code", "known_error": "On alloys and other crystals with few anions or none in our tests, it missed measured formation enthalpies by 0.05 eV per atom and volumes by 1.5% on average. Its competing phases and elements may have used any of our builds. Put on one zero, their energies agreed within 0.13 meV per atom in nine of ten, but about one magnetic run in fifty ended in another state."}, "notes": ["A learned potential took the relaxation's first steps, and DFT finished it. No distortion of lower symmetry was looked for, except any that an order of spins or orbitals brings, so the crystal may be unstable against one.", "The values with spin–orbit coupling rest on a further run, with no atom moved. All the others leave it out. In our tests on six compounds, our DFT code and VASP differed by 0.01 eV per atom on average in the coupling's effect on the formation energy.", "The hull is built from a list of measured and predicted phases of these elements, in the same method. Most of those were relaxed by a learned potential and then loosely by DFT, which in a few left the potential's cell as it was.", "In our tests the cohesive energies of 22 transition metals missed by 0.4 eV per atom on average, and a compound carries its elements' errors in proportion.", "The states at the Fermi level are averaged over about 0.1 eV.", "A label such as Mg1 counts that element's sites, in the structure's order.", "The formation energy is relative to hcp Mg, fcc Pt and fcc Ag.", "Our list of phases has no other structure of this formula, so none was compared."], "values": {"formation_energy_eV_per_atom": -0.502, "energy_above_hull_meV_per_atom": 67, "cohesive_energy_eV_per_atom": 3.22, "band_gap_eV": 0.0, "states_at_fermi_level_per_eV_per_atom": 0.35, "unenhanced_sommerfeld_coefficient_mJ_per_K2_per_mol_of_atoms": 0.82, "density_g_per_cm3": 6.76, "volume_Å3_per_atom": 17.57, "magnetic_order": "none", "formation_energy_with_spin_orbit_eV_per_atom": -0.486, "band_gap_with_spin_orbit_eV": 0.0, "states_at_fermi_level_with_spin_orbit_per_eV_per_atom": 0.35, "dimensions_of_bonding": 3, "is_polar": false, "nearest_neighbours_Å": {"Mg–Ag": 2.63, "Mg–Pt": 2.71}, "neighbours": {"Mg1": "1 Ag at 2.63 Å, 3 Pt at 2.71 Å and 7 Mg (3 at 2.89, 3 at 3.22 and 1 at 3.34 Å)", "Mg2": "3 Ag at 2.78 Å, 7 Mg (1 at 2.93, 3 at 3.13 and 3 at 3.22 Å) and 4 Pt (1 at 2.95 and 3 at 2.96 Å)", "Mg3": "4 Pt (1 at 2.73 and 3 at 3.13 Å) and 7 Mg (3 at 2.87, 3 at 2.89 and 1 at 2.93 Å)", "Pt": "11 Mg at 2.71 to 3.13 Å", "Ag": "8 Mg (2 at 2.63 and 6 at 2.78 Å) [cube]"}, "shortest_distances_of_other_pairs_Å": {"Pt–Ag": 3.4}, "lowest_mixture_of_other_formulas": [{"formula": "Mg3Pt", "space_group": "P6_3cm", "share_of_atoms": 0.444, "formation_energy_eV_per_atom": -0.62, "structure_is_from": "the Materials Project"}, {"formula": "Mg2Pt", "space_group": "I4/mcm", "share_of_atoms": 0.333, "formation_energy_eV_per_atom": -0.739, "structure_is_from": "the Materials Project"}, {"formula": "MgAg", "space_group": "Pm-3m", "share_of_atoms": 0.222, "formation_energy_eV_per_atom": -0.211, "structure_is_from": "the Materials Project"}], "energy_above_that_mixture_meV_per_atom": 67}, "structure": {"cell": {"a": 4.606, "c": 8.607}, "sites": [["Mg", "2c", 0, 0, 0.306], ["Mg", "2d", "1/3", "2/3", 0.0961], ["Mg", "2d", "1/3", "2/3", 0.437], ["Pt", "2d", "1/3", "2/3", 0.7539], ["Ag", "1a", 0, 0, 0]], "relaxed_in": "r²SCAN", "before_relaxation": {"source": "a calculated one from the Alexandria database", "space_group": "P-3m1", "cell": {"a": 4.648, "c": 8.617}, "sites": [["Mg", "2c", 0, 0, 0.3085], ["Mg", "2d", "1/3", "2/3", 0.0953], ["Mg", "2d", "1/3", "2/3", 0.4388], ["Pt", "2d", "1/3", "2/3", 0.7565], ["Ag", "1a", 0, 0, 0]]}}, "notes_on_the_results": {"notes": ["No lower state came from starting with parallel or opposed spins."]}, "run_times": {"relaxation_and_ground_state": ["The learned potential PET-MAD, first guess at the structure, which DFT may not use (9 atoms): 15 s on 4 vCPUs (AMD EPYC).", "Our DFT code, r²SCAN single point, 8 runs (9 atoms): from 7 s (243 k-points, light settings) to 17 s (726 k-points) on 4 vCPUs (AMD EPYC), summing to 84 s.", "Our DFT code, r²SCAN single point, 4 runs (18 atoms, 128 k-points, spin-polarised, light settings): 10 to 19 s each on 16 vCPUs (AMD EPYC), summing to 56 s.", "Our DFT code, r²SCAN relaxation, 2 runs (9 atoms): 8 s (288 k-points, 5 steps) and 10 s (726 k-points, 4 steps) on 16 vCPUs (AMD EPYC).", "Our DFT code, r²SCAN single point with band energies (9 atoms, 375 k-points, bands at 178 k-points): 10 s on 16 vCPUs (AMD EPYC).", "Our DFT code, r²SCAN single point with density of states (9 atoms, 196 k-points, 1,568-point k-mesh for the density of states): 8 s on 16 vCPUs (AMD EPYC).", "Our DFT code, r²SCAN+SOC single point with density of states (9 atoms, 196 k-points, 1,568-point k-mesh for the density of states): 21 s on 16 vCPUs (AMD EPYC).", "Together these used 37 vCPU-minutes."]}}